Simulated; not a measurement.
{"formula": "La3CoIn", "space_group": "P6_3/mmc", "property": "optical response and colour of a metal", "method": {"name": "r²SCAN", "program": "dft", "known_error": "In our tests on 21 metals, its reflectance near 633 nm missed the measured one by 4 percentage points in the median, but by 19 to 28 in copper, TiN and AuAl₂, and in an earlier test by 38 in VN."}, "notes": ["The spectrum is that of independent particles, without local fields or spin–orbit coupling. The free electrons' damping isn't calculated, but taken as 0.1 eV. The transitions between bands are smeared by 0.1 eV, and their lifetimes, which would smooth peaks and dips, are left out.", "A reflectance is a flat surface's at normal incidence, and the colour is that of its mirror reflection in daylight. They and ε are means over polarisations. The film is free-standing and has that mean ε, and the sunlight is AM1.5G. The sphere is far smaller than the wavelength, and a value for a range is a mean over photon energy. The dip is the lowest clear local minimum from 390 to 750 nm, and its place is only rough.", "r²SCAN misplaces the f levels of La, so the transitions from or to them are unreliable.", "The lowest plasmon is taken as the first energy at which ε₁ rises through zero with an ε₂ under 2, or under 5 if that zero is sharp. The strongest peak of energy loss can lie far higher. Over 8 eV ε₁ often grazes zero, so the plasmon can be many eV wide, and another zero could have counted. Its energy hasn't been tested against measurement.", "The remaining notes are on the crystal's structure and ground state.", "r²SCAN puts the magnetic metals Cr, Fe and Co too low in energy beside many of their compounds, so one that has been made can seem unstable, most of all where that element is among its competing phases."], "caution": "The crystal's structure or ground state is in some doubt; see the notes after the results.", "structure": {"cell": {"a": 7.614, "c": 5.677}, "sites": [["La", "6h", 0.8217, 0.6434, 0.25], ["Co", "2a", 0, 0, 0], ["In", "2c", "1/3", "2/3", 0.25]], "relaxed_in": "r²SCAN", "starting_structure": "a guess, made by putting other elements into another crystal's structure, and relaxing or resizing it with learned potentials"}, "values": {"unscreened_plasma_energy_of_free_electrons_eV": 2.76, "least_unscreened_plasma_energy_over_polarisations_eV": 2.29, "polarisation_of_plasmon_and_onset": "along c", "lowest_plasmon_eV": 10.45, "interband_onset_eV": null, "reflectance_percent": {"450 nm": 56, "550 nm": 53, "633 nm": 57, "650 nm": 58}, "permittivity_at_633_nm": {"ε1": -3.9, "ε2": 19}, "dip_in_reflectance": {"wavelength_nm": 520, "reflectance_percent": 52}, "interband_ε2": {"0.5 eV": 49, "0.75 eV": 50, "1 eV": 41, "1.25 eV": 43, "1.5 eV": 32, "2 eV": 18, "3 eV": 14, "5 eV": 6.9}, "plasmonic_quality_−ε1/ε2_at_633_nm": 0.21, "colour_CIELAB": {"L*": 78, "a*": 3, "b*": -2, "C*": 4}, "sunlight_absorbed_by_an_opaque_piece_percent": 40, "daylight_through_a_10_nm_film_percent": 25, "width_of_hyperbolic_range_eV": 0.0, "absorption_of_a_small_sphere_in_water_um2_per_um3": {"400 to 700 nm": 15, "700 to 1350 nm": 4.1}, "mean_interband_ε2_from_800_to_2500_nm": 43}, "ground_state": {"method": "r²SCAN", "program": "dft", "energy_above_hull_meV_per_atom": 1, "magnetic_order": "none"}, "notes_on_the_results": {"notes": ["The free electrons' plasma energy is 2.76 eV (2.3 across c and 3.5 along c). The plasmon is given for light polarised along c, where the crystal conducts best. That polarisation's ε₁ first rises through zero at 0.55 eV, but with an ε₂ of 74 that is too damped to count as a plasmon. The lowest zero that is sharp, or has little loss, is the plasmon at 10.45 eV.", "For light polarised along c, the ε₂ of the transitions between bands is already over 1 at 0.3 eV, the lowest energy that is looked at, so no onset is given. A clear window, in which it stays under 1 just above the plasmon, is looked for only where the plasmon lies under 5 eV.", "At 633 nm, depending on the polarisation, it reflects 55% across c and 60% along c, a contrast of 5 points.", "The absorption of a small sphere of it in water has no strong, clear peak between 0.5 and 5 eV, but rises to 78 μm² per μm³ by 5 eV. The sphere's plasmon needs ε₁ near −3.5 and a small ε₂.", "From 0.70 eV to 1.34 eV, ε₁ is negative for one polarisation and positive for another, and that is the widest of several such stretches. But to count as hyperbolic it has to be larger in size than ε₂ in both, and no such range is 0.05 eV wide. Within that stretch it comes nearest at 0.92 eV, where ε is 17 + 43i across c and −13 + 50i along c.", "The remaining notes are on the crystal's structure and ground state.", "Learned potentials relaxed some other structures of this formula and put them higher, and DFT didn't calculate them, so one may still be lower."]}, "run_times": {"this_property": ["r²SCAN single point with independent-particle optics (10 atoms, 288 k-points, 225 bands, k·p interpolation between the k-points): 2.4 min on 4 vCPUs (AMD EPYC)."]}}